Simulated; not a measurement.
{"formula": "CuFeCrSe4", "space_group": "P4_122", "property": "band gap", "method": {"name": "HSE06, without phonons or spin–orbit coupling", "program": "dft", "known_error": "In our tests HSE06 left no gap in two magnets that are measured to have one of about 1 eV or more."}, "notes": ["The calculation keeps the crystal's symmetry, so it could miss a gap that needs orbitals or charges to order, or atoms to pair.", "The remaining notes are on the crystal's structure and ground state.", "Without a U, r²SCAN can turn an insulating sulfide or selenide with moments into a metal, as r²SCAN did GaV₄S₈ in our tests, though most such metals had no gap in HSE06 either.", "r²SCAN can give a metal moments that are too large, or that the real one lacks, and can choose the wrong order."], "caution": "The crystal's structure or ground state is in some doubt; see the notes after the results.", "structure": {"cell": {"a": 7.278, "c": 10.279}, "sites": [["Cu", "4c", 0.246, 0.246, 0.375], ["Fe", "4a", 0, 0.2509, 0], ["Cr", "4b", 0.5, 0.2489, 0], ["Se", "8d", 0.016, 0.244, 0.7616], ["Se", "8d", 0.2456, 0.4835, 0.9951]], "relaxed_in": "r²SCAN", "starting_structure": "a calculated one from the Open Quantum Materials Database"}, "values": {"band_gap_eV": 0.0}, "ground_state": {"method": "r²SCAN", "program": "dft", "energy_above_hull_meV_per_atom": 41, "band_gap_eV": 0.0, "magnetic_order": "antiferromagnetic", "kind_of_order_is_decided_in_this_method": false}, "notes_on_the_results": {"notes": ["The remaining notes are on the crystal's structure and ground state.", "The magnetic order is undecided, since the lowest states are too close to rank with confidence.", "In its magnetic order, a distortion shifts atoms by up to 0.02 Å, which is averaged out in the structure that is given."]}, "run_times": {"this_property": ["HSE06 single point with band energies, 2 runs (56 atoms, 4 k-points, bands at 3 k-points, spin-polarised): 5.7 to 6.4 min each on 32 vCPUs (Intel Xeon).", "PBEsol+U single point, 6 runs (56 atoms, 4 k-points, spin-polarised): 81 s to 2.2 min each on 4 vCPUs, summing to 10 min.", "PBEsol+U search for the lowest filling of the orbitals (56 atoms, 4 k-points, spin-polarised, light settings): 57 min on 16 vCPUs (AMD EPYC).", "Together these used 22 vCPU-hours."]}}